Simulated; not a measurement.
{"property": "binding energies and charge levels of a defect pair", "host": "wurtzite BeO", "formula": "BeO", "space_group": "P6_3mc", "defect": "an interstitial H next to an interstitial H", "symbol": "H_i–H_i", "method": "The defects' values and the gaps are calculated by DFT, and not measured. The main ones are the hybrid HSE06's, with PBE0's and r²SCAN's beside them where those were obtained. The program is the DFT code, a plane-wave PAW code, at 420 eV, with one mean-value k-point in each supercell. In every functional the cell is held at r²SCAN's lattice, and the host's sites and the distances between them are r²SCAN's. At each charge r²SCAN relaxed many starts in the small cell (sites, bonds made or broken, spins and random moves), and the best of those in the main cell. HSE06 then relaxed the best few at the charges that might be stable, with further starts where a carrier might settle on one atom. PBE0, whose gap is wider, relaxed HSE06's lowest states again. Charged cells have Kumagai and Oba's correction (Phys. Rev. B 89, 195205), by our own code, with the static permittivity. Band edges are the perfect crystal's in the same functional, a hybrid's from a coarse mesh plus r²SCAN's change to a fine one, and they aren't shifted to the measured gap. As a check of the size, r²SCAN's lowest structures were relaxed again in the large cell. There is no spin–orbit coupling, dispersion term or vibrational energy. Each run's spin is collinear and fixed. Open shells with no net spin were tried only on dangling bonds in a covalent crystal, or where some moments had turned over by themselves. Holes on separate anions were mostly tried only with parallel spins, so their net spin is undecided.", "known_error": "Against 60 measured levels of pairs, most of them in Si and none a deep one in an oxide, this method's HSE06 missed by 0.09 eV on average and by at most 0.42, so close levels or spins may be in the wrong order, and 14 of the 60 came out metastable or at or beyond a band's edge. Against 18 measured binding energies HSE06 missed by 0.21 eV on average and by at most 0.74, nearly always binding too strongly. Other functionals' values weren't checked against measurements. Levels in wide-gap oxides and nitrides are probably less sure, since they move with the share of exact exchange. The large cell moved about 95% of r²SCAN's levels and bindings by 0.09 eV or less, though it tends to move a layered host's further. Searching 61 defects again, with three times the random moves, found a lower state in HSE06 for 5 of them, by 0.2 to 0.5 eV, and at 7 of 183 stable charges.", "definitions": "The two parts are nearest neighbours of their kinds of site, and an interstitial lies beside its partner or on an atom beside it. A binding energy is the separate parts' energy less the pair's, so it's positive where they attract. At a fixed charge the parts share it in the cheapest way that their counted states allow, which may leave a hole (h⁺) or an electron (e⁻) to the crystal. At a given Fermi level each has its own stable charge, and electrons come and go at that level. A neutral defect is the lowest of its neutral state and its charged ones with their carriers given to the crystal, at the band's edge or self-trapped. Each charge has the lowest sites, shape and spin that were found for it, so a level may join states on unlike sites. Levels are thermodynamic. Stable charges, structures and unlabelled values are HSE06's. A level at or just beyond an edge is of a localised state, and may lie inside the real gap, above all where HSE06's is too narrow. Another functional's values are for the same charges, from its own valence band, and may lie outside its own gap. They're left out where no such state was obtained in it, or its lowest isn't counted. A state isn't counted if a carrier has over 30% of its weight spread on the far half of the atoms, so shallow, hydrogen-like levels are missing, and such a donor or acceptor shows as charged across the gap. Nor is one in which the host breaks down at an extreme charge, by joining its anions with more holes than the parts bring or by further atoms leaving their sites, though most that have a milder charge's shape do count, as do most pairs with v_O at +2. Such states weren't searched in full. A state's energy is its cell's less the perfect cell's, with its electrons exchanged at the valence band's top and no reservoir for its atoms. Its nearest atoms are in Å from its middle. An atom's moment is the spin in its share of the cell, which can be a neighbour's dangling bond's. A small v is a vacancy.", "notes_with_values_in_HSE06_unless_they_name_another_method": ["Some of these results are doubtful; see the notes after them."], "band_gap_eV": {"HSE06": 9.58, "PBE0": 10.33, "r2SCAN": 8.55}, "binding_energies": {"at_fixed_charge": [{"reaction": "H_i(+1) + H_i(+1) → H_i–H_i(+2)", "binding_eV": {"HSE06": -0.53, "PBE0": -0.52, "r2SCAN": -0.52, "r2SCAN_in_the_large_cell": -0.52}}, {"reaction": "H_i(-1) + H_i(+1) → H_i–H_i(0)", "binding_eV": {"HSE06": 2.51, "PBE0": 2.52, "r2SCAN": 2.62, "r2SCAN_in_the_large_cell": 2.61}}, {"reaction": "H_i(-1) + H_i(-1) → H_i–H_i(-2)", "binding_eV": {"HSE06": -0.3, "PBE0": -0.3, "r2SCAN": -0.31, "r2SCAN_in_the_large_cell": -0.3}}], "by_fermi_level_in_HSE06": [{"fermi_level": "the valence band's top", "reaction": "H_i(+1) + H_i(+1) → H_i–H_i(+2)", "binding_eV": {"HSE06": -0.53}}, {"fermi_level": "mid-gap", "reaction": "H_i(+1) + H_i(+1) + 2 e⁻ → H_i–H_i(0)", "binding_eV": {"HSE06": 1.08}}, {"fermi_level": "the conduction band's bottom", "reaction": "H_i(-1) + H_i(-1) → H_i–H_i(-2)", "binding_eV": {"HSE06": -0.3}}], "between_neutral_defects_in_HSE06": {"binding_eV": {"HSE06": 3.98}, "with_their_carriers_in_the_crystal": []}}, "stable_charges_in_HSE06": [2, 0, -2], "charge_transition_levels": [{"transition": "(+2/0)", "above_valence_band_eV": {"HSE06": 3.99, "PBE0": 4.37, "r2SCAN": 3.1, "r2SCAN_in_the_large_cell": 3.1}, "below_conduction_band_in_HSE06_eV": 5.59}, {"transition": "(0/-2)", "above_valence_band_eV": {"HSE06": 6.91, "PBE0": 7.3, "r2SCAN": 6.12, "r2SCAN_in_the_large_cell": 6.12}, "below_conduction_band_in_HSE06_eV": 2.67}], "levels_of_metastable_charges_between": [{"transition": "(+2/+1)", "above_valence_band_eV": {"HSE06": 5.54, "r2SCAN": 4.58}, "below_conduction_band_in_HSE06_eV": 4.04}, {"transition": "(+1/0)", "above_valence_band_eV": {"HSE06": 2.43, "r2SCAN": 1.61}, "below_conduction_band_in_HSE06_eV": 7.14}, {"transition": "(0/-1)", "above_valence_band_eV": {"HSE06": 8.56, "r2SCAN": 7.71}, "below_conduction_band_in_HSE06_eV": 1.02}, {"transition": "(-1/-2)", "above_valence_band_eV": {"HSE06": 5.26, "r2SCAN": 4.54}, "below_conduction_band_in_HSE06_eV": 4.31}], "parts_alone": {"H_i": {"stable_charges_in_HSE06": [1, -1], "charge_transition_levels": [{"transition": "(+1/-1)", "above_valence_band_eV": {"HSE06": 5.51, "PBE0": 5.89, "r2SCAN": 4.66, "r2SCAN_in_the_large_cell": 4.66}, "below_conduction_band_in_HSE06_eV": 4.07}], "levels_of_metastable_charges_between": [{"transition": "(+1/0)", "above_valence_band_eV": {"HSE06": 6.24, "r2SCAN": 5.29}, "below_conduction_band_in_HSE06_eV": 3.33}, {"transition": "(0/-1)", "above_valence_band_eV": {"HSE06": 4.77, "r2SCAN": 4.04}, "below_conduction_band_in_HSE06_eV": 4.81}]}}, "states": [{"method": "HSE06", "charge": 2, "stable_for_fermi_levels_eV": [0.0, 3.99], "net_spin_μB": 0, "structure": "One H lies between the sites, with 1 O at 0.96 Å. One H lies between the sites, with 1 O at 0.97 Å. Those two atoms are 3.17 Å apart. Of the host's other atoms, these have drawn together: Be–Be from 2.68 to 2.17 Å, Be–O from 2.72 to 1.70 Å, Be–Be from 2.68 to 2.17 Å, Be–Be from 2.68 to 2.20 Å and O–Be from 2.72 to 1.69 Å, and 2 more pairs. Of the host's other atoms, these have drawn apart: Be–O from 1.65 to 2.59 Å and Be–O from 1.65 to 2.78 Å.", "energy_eV": {"HSE06": -35.325}, "of_which_Kumagai_Oba_correction_eV": 0.975, "nearest_atoms": ["H -1.00 -0.58 1.08", "H 1.00 0.58 -1.08", "O -0.86 -0.49 2.03", "O 0.54 0.32 -0.27", "Be -0.82 -0.46 -0.76", "Be 0.50 0.30 -2.86", "Be 1.92 -0.55 0.28", "Be 0.48 1.95 0.28", "O 1.85 -0.49 -2.57", "O 0.49 1.86 -2.57", "O -0.84 -2.02 -0.40", "Be -0.85 -2.12 2.46", "Be -2.27 0.34 2.46", "O -2.17 0.30 -0.40", "Be 0.55 0.33 2.45"], "next_state_found": {"method": "HSE06", "higher_by_eV": {"HSE06": 0.37}, "net_spin_μB": 0, "structure": "One H lies between the sites, with 1 O at 0.97 Å. One H lies between the sites, with 1 O at 0.97 Å. Those two atoms are 1.64 Å apart. Of the host's other atoms, these have drawn together: Be–O from 2.72 to 1.92 Å, O–Be from 2.72 to 1.64 Å, Be–Be from 2.68 to 2.13 Å and Be–Be from 2.68 to 2.13 Å. Of the host's other atoms, these have drawn apart: Be–O from 1.65 to 2.48 Å and Be–O from 1.65 to 2.78 Å."}}, {"method": "HSE06", "charge": 1, "stable_for_fermi_levels_eV": null, "net_spin_μB": 1, "structure": "One H lies between the sites, with 1 H at 1.70 Å, 3 Be at 1.75 to 2.00 Å and 6 O at 1.96 to 2.09 Å. One H lies between the sites, with 1 O at 0.96 Å. Those two atoms are 1.70 Å apart. Of the host's other atoms, these have drawn together: Be–Be from 2.68 to 2.17 Å, Be–Be from 2.68 to 2.17 Å, O–Be from 2.72 to 1.74 Å and Be–Be from 2.68 to 2.17 Å. Of the host's other atoms, these have drawn apart: Be–O from 1.65 to 2.78 Å. Its largest moments, in μB, are 0.63 on H.", "energy_eV": {"HSE06": -29.788}, "of_which_Kumagai_Oba_correction_eV": 0.266}, {"method": "HSE06", "charge": 0, "stable_for_fermi_levels_eV": [3.99, 6.91], "net_spin_μB": 0, "structure": "One H lies between the sites, with 1 H at 0.71 Å, 3 Be at 1.60 to 1.61 Å and 3 O at 1.81 Å. One H lies between the sites, with 1 H at 0.71 Å, 3 O at 1.79 to 1.80 Å and 6 Be at 1.83 to 2.06 Å. Those two atoms are 0.71 Å apart.", "energy_eV": {"HSE06": -27.353}, "of_which_Kumagai_Oba_correction_eV": 0, "nearest_atoms": ["H 0.00 0.00 -0.35", "H 0.00 0.00 0.35", "Be 0.00 1.59 -0.55", "Be -1.38 -0.80 -0.55", "Be 1.38 -0.80 -0.55", "O 1.39 -0.80 1.15", "O 0.00 1.61 1.15", "O -1.39 -0.80 1.15", "O -1.42 0.82 -1.14", "O 1.41 0.82 -1.14", "O 0.00 -1.63 -1.14", "Be 1.37 0.79 1.67", "Be 0.00 -1.59 1.67", "Be -1.37 0.79 1.67"]}, {"method": "HSE06", "charge": -1, "stable_for_fermi_levels_eV": null, "net_spin_μB": 1, "structure": "One H lies between the sites, with 6 Be at 1.75 to 2.03 Å, 5 O at 1.93 to 2.06 Å and 1 H at 1.94 Å. One H lies between the sites, with 3 Be at 1.43 Å. Those two atoms are 1.94 Å apart. Its largest moments, in μB, are 0.61 on H.", "energy_eV": {"HSE06": -18.796}, "of_which_Kumagai_Oba_correction_eV": 0.216}, {"method": "HSE06", "charge": -2, "stable_for_fermi_levels_eV": [6.91, 9.58], "net_spin_μB": 0, "structure": "One H lies between the sites, with 3 Be at 1.48 Å. One H lies between the sites, with 3 Be at 1.41 Å. Those two atoms are 2.07 Å apart.", "energy_eV": {"HSE06": -13.534}, "of_which_Kumagai_Oba_correction_eV": 0.898, "nearest_atoms": ["H 0.00 0.00 -1.03", "H 0.00 0.00 1.03", "Be 0.00 1.34 0.59", "Be -1.16 -0.67 0.59", "Be 1.16 -0.67 0.59", "Be 0.00 -1.37 -1.59", "Be 1.19 0.68 -1.59", "Be -1.19 0.69 -1.59", "O 0.00 1.60 2.27", "O -1.38 -0.80 2.27", "O 1.38 -0.80 2.27", "O -1.52 0.88 -0.01", "O 1.52 0.88 -0.01", "O 0.00 -1.76 -0.01", "O -1.43 -0.83 -2.28", "O 0.00 1.65 -2.28", "O 1.43 -0.83 -2.28"], "next_state_found": {"method": "HSE06", "higher_by_eV": {"HSE06": 0.17}, "net_spin_μB": 0, "structure": "One H lies between the sites, with 3 Be at 1.44 to 1.46 Å. One H lies between the sites, with 3 Be at 1.44 to 1.46 Å. Those two atoms are 2.45 Å apart."}}], "search": {"charges_tried": [-6, -5, -4, -3, -2, -1, 0, 1, 2], "r2SCAN_relaxations_in_the_small_cell": 549, "r2SCAN_relaxations_in_the_main_cell": 65, "HSE06_relaxations": 19}, "host_crystal": {"lattice": "relaxed in r²SCAN", "primitive_cell_Å": ["2.6903 0.0000 0.0000", "-1.3452 2.3299 0.0000", "0.0000 0.0000 4.3696"], "atoms_Å": ["Be 0.0000 1.5532 0.0005", "Be 1.3452 0.7766 2.1854", "O 0.0000 1.5532 1.6512", "O 1.3452 0.7766 3.8360"], "static_permittivity_in_r2SCAN_xx_yy_zz": [6.7, 6.7, 7.5], "supercells": {"small": {"atoms": 104, "nearest_image_Å": 9.7}, "main": {"atoms": 224, "nearest_image_Å": 12.5, "matrix": [[-3, -5, 1], [-5, -3, -1], [4, 1, -2]], "k_point": [0.105, -0.188, -0.333]}, "large": {"atoms": 456, "nearest_image_Å": 16}}}, "notes_on_the_results": {"notes_with_values_in_HSE06_unless_they_name_another_method": ["As the cell gives it, H_i–H_i would also take the charge -4 within 0.3 eV of the conduction band. That isn't counted, as those electrons may be the host's own, and so may those of any level as near to that band.", "As the cell gives it, H_i would also take the charge -3 within 0.3 eV of the conduction band. That isn't counted, as those electrons may be the host's own, and so may those of any level as near to that band."]}, "run_times": ["search of many r²SCAN relaxations, four at a time, in the small cell, 11 runs (105 to 106 atoms): 708 to 1,517 s each on 16 vCPUs (AMD EPYC, Intel Xeon).", "r²SCAN relaxation, in the main cell, 66 runs: 28 to 314 s each on 8 vCPUs (AMD EPYC, Intel Xeon).", "HSE06 band edges, in the primitive cell (4 atoms): 8 s on 32 vCPUs (AMD EPYC).", "r²SCAN band edges, in the primitive cell, 2 runs (4 atoms): 6 to 8 s each on 32 vCPUs (AMD EPYC).", "HSE06 relaxation, in the main cell, 20 runs: 5 to 19 s each on one H100.", "r²SCAN relaxation, in the large cell, 5 runs: 4 to 8 s each on one H100.", "PBE0 relaxation, in the main cell, 5 runs: 5 s each on one H100.", "PBE0 band edges, in the primitive cell (4 atoms): 6 s on 32 vCPUs (AMD EPYC)."]}